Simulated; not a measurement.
{"formula": "TaMn2Pt8", "space_group": "C2/m", "property": "magnetic ground state among collinear orders", "method": {"name": "r²SCAN", "program": "dft", "known_error": "On metals of V to Ni other than oxides and halides in our tests, it told rightly whether a magnet has a net moment or is an antiferromagnet in 82 of 96, made strong magnets' net moments 14% too large on average, and gave moments to 13 of 22 that have no magnetic order. Its competing phases and elements may have used any of our builds. Put on one zero, their energies agreed within 0.13 meV per atom in nine of ten, but about one magnetic run in fifty ended in another state."}, "notes": ["The moments are spins alone, and a site's is that within a sphere whose radius is about 0.4 of its atom's shortest bond.", "A label such as Pt1 counts that element's sites, in the structure's order.", "The values with spin–orbit coupling rest on a further run, with no atom moved and the spins started along c. All the others leave it out.", "Plain r²SCAN's moments in the antiferromagnetic metals that we tested were about right where the measured ones are large, but 1 to 2 μB too high where those are about 2 μB or less. Plain r²SCAN also gives moments, small or large, to many metals that have no magnetic order."], "caution": "Some of these results are doubtful; see the notes after them.", "values": {"magnetic_order": "antiferromagnetic", "kind_of_order_is_decided_in_this_method": true, "net_moment_μB_per_formula_unit": 0.0, "site_moments_μB": {"Mn": [4.02, -4.02], "Pt1": [0.05, -0.05], "Pt4": [0.04, -0.04]}, "with_spin_orbit": {"sizes_of_spin_moments_μB": {"Mn": 4.01}}, "without_it_on_the_same_k_points": {"sizes_of_spin_moments_μB": {"Mn": 4.02}}, "list_of_orders": [{"order": "the ground state's order (spins opposed in all of the Mn–Mn pairs at 2.92 Å, none at 4.74 Å and none at 6.04 Å)", "energy_meV_per_magnetic_atom": -45}, {"order": "spins opposed in all of the Mn–Mn pairs at 2.92 Å, all at 4.74 Å and none at 6.04 Å", "energy_meV_per_magnetic_atom": -41}, {"order": "spins opposed in all of the Mn–Mn pairs at 2.92 Å, all at 4.74 Å and all at 6.04 Å", "energy_meV_per_magnetic_atom": -29}, {"order": "spins opposed in all of the Mn–Mn pairs at 2.92 Å, none at 4.74 Å and all at 6.04 Å", "energy_meV_per_magnetic_atom": -28}, {"order": "parallel spins", "energy_meV_per_magnetic_atom": 0}]}, "structure": {"cell": {"a": 14.098, "b": 3.965, "c": 6.258, "beta": 106.39}, "sites": [["Ta", "2a", 0, 0, 0], ["Mn", "4i", 0.2765, 0, 0.3614], ["Pt", "4i", 0.0954, 0, 0.4479], ["Pt", "4i", 0.1819, 0, 0.9187], ["Pt", "4i", 0.3634, 0, 0.8168], ["Pt", "4i", 0.4537, 0, 0.2743]], "relaxed_in": "r²SCAN", "starting_structure": "a calculated one from the Alexandria database"}, "ground_state": {"method": "r²SCAN", "program": "dft", "energy_above_hull_meV_per_atom": 90}, "notes_on_the_results": {"notes": ["By their coarse meshes of k-points, the list's energies can be several meV off.", "Spins are opposed in all of the Mn–Mn pairs at 2.87 Å and in none at 3.97 Å.", "This is the lowest state found from 12 collinear starts. The list's distances and energies, per Mn, are from rougher runs with fewer k-points, on the structure relaxed from parallel spins. With the two compared states relaxed and with the full k-points, this state lies 51 meV per Mn below parallel spins. The list leaves out further states, from −25 up."]}}